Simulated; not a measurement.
{"formula": "ScMnCu4Al2", "space_group": "P4/mmm", "property": "optical response and colour of a metal", "method": {"name": "r²SCAN", "program": "dft", "known_error": "In our tests on 21 metals, its reflectance near 633 nm missed the measured one by 4 percentage points in the median, but by 19 to 28 in copper, TiN and AuAl₂, and in an earlier test by 38 in VN."}, "notes": ["The spectrum is that of independent particles, without local fields or spin–orbit coupling. The free electrons' damping isn't calculated, but taken as 0.1 eV. The transitions between bands are smeared by 0.1 eV, and their lifetimes, which would smooth peaks and dips, are left out.", "A reflectance is a flat surface's at normal incidence, and the colour is that of its mirror reflection in daylight. They and ε are means over polarisations. The film is free-standing and has that mean ε, and the sunlight is AM1.5G. The sphere is far smaller than the wavelength, and a value for a range is a mean over photon energy. The dip is the lowest clear local minimum from 390 to 750 nm, and its place is only rough.", "r²SCAN puts the filled d bands of Cu too high, so any transitions from them begin too low, in a true metal by some tenths of an eV. These are the figures of the magnetic order that is given, and can change much with that order. The plasma energy and colour can be far off if the moments are false.", "The lowest plasmon is taken as the first energy at which ε₁ rises through zero with an ε₂ under 2, or under 5 if that zero is sharp. The strongest peak of energy loss can lie far higher. Over 8 eV ε₁ often grazes zero, so the plasmon can be many eV wide, and another zero could have counted. Its energy hasn't been tested against measurement.", "The remaining notes are on the crystal's structure and ground state.", "r²SCAN can give a metal moments that are too large, or that the real one lacks, and can choose the wrong order."], "structure": {"cell": {"a": 4.28, "c": 6.038}, "sites": [["Sc", "1a", 0, 0, 0], ["Mn", "1d", 0.5, 0.5, 0.5], ["Cu", "4i", 0, 0.5, 0.2635], ["Al", "1b", 0, 0, 0.5], ["Al", "1c", 0.5, 0.5, 0]], "relaxed_in": "r²SCAN", "starting_structure": "a calculated one from the Open Quantum Materials Database"}, "values": {"unscreened_plasma_energy_of_free_electrons_eV": 4.83, "least_unscreened_plasma_energy_over_polarisations_eV": 4.39, "polarisation_of_plasmon_and_onset": "across c", "lowest_plasmon_eV": 14.73, "interband_onset_eV": null, "reflectance_percent": {"450 nm": 39, "550 nm": 47, "633 nm": 59, "650 nm": 61}, "permittivity_at_633_nm": {"ε1": -6.5, "ε2": 13}, "dip_in_reflectance": {"wavelength_nm": 440, "reflectance_percent": 39}, "interband_ε2": {"0.5 eV": 35, "0.75 eV": 28, "1 eV": 27, "1.25 eV": 34, "1.5 eV": 29, "2 eV": 12, "3 eV": 11, "5 eV": 8.9}, "plasmonic_quality_−ε1/ε2_at_633_nm": 0.51, "colour_CIELAB": {"L*": 75, "a*": 6, "b*": 9, "C*": 11}, "sunlight_absorbed_by_an_opaque_piece_percent": 42, "daylight_through_a_10_nm_film_percent": 37, "width_of_hyperbolic_range_eV": 0.0, "absorption_of_a_small_sphere_in_water_um2_per_um3": {"400 to 700 nm": 19, "700 to 1350 nm": 5.1}, "mean_interband_ε2_from_800_to_2500_nm": 30}, "ground_state": {"method": "r²SCAN", "program": "dft", "energy_above_hull_meV_per_atom": 41, "magnetic_order": "ferromagnetic"}, "notes_on_the_results": {"notes": ["The free electrons' plasma energy is 4.83 eV (5.0 across c and 4.4 along c). The plasmon is given for light polarised across c, where the crystal conducts best. That polarisation's ε₁ first rises through zero at 2.30 eV, but with an ε₂ of 9.8 that is too damped to count as a plasmon. The lowest zero that is sharp, or has little loss, is the plasmon at 14.73 eV.", "Up to 8 eV, the mean ε₂ of the transitions between bands has local peaks of 34 at 1.3 eV and 15 at 3.4 eV. For light polarised across c, the ε₂ of the transitions between bands is already over 1 at 0.3 eV, the lowest energy that is looked at, so no onset is given. A clear window, in which it stays under 1 just above the plasmon, is looked for only where the plasmon lies under 5 eV.", "At 633 nm, by axis, ε is −4.7 + 12i across c and −10 + 14i along c. Depending on the polarisation, it reflects 55% across c and 66% along c, a contrast of 11 points.", "The absorption of a small sphere of it in water has no strong, clear peak between 0.5 and 5 eV, but rises to 59 μm² per μm³ by 5 eV. The sphere's plasmon needs ε₁ near −3.5 and a small ε₂.", "From 2.30 eV to 2.87 eV, ε₁ is negative for one polarisation and positive for another, and that is the widest of several such stretches. But to count as hyperbolic it has to be larger in size than ε₂ in both, and no such range is 0.05 eV wide. Within that stretch it comes nearest at 2.47 eV, where ε is 2.4 + 9.5i across c and −2.9 + 11i along c."]}, "run_times": {"this_property": ["r²SCAN single point with independent-particle optics (8 atoms, 784 k-points, 196-point k-mesh for the optics, 104 bands, k·p interpolation between the k-points, spin-polarised): 1.8 min on 4 vCPUs (AMD EPYC)."]}}